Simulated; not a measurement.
{"formula": "KAgPb2I6", "space_group": "R3", "property": "Bader charges", "method": {"name": "r²SCAN+rVV10, with Bader's analysis of the density", "program": "our DFT code", "known_error": "In our tests on over 100 crystals, our DFT code's and VASP's mean charges of an element differed by 0.01 e in the median, and by about 0.3 e at most, in perchlorates, where our DFT code's match a calculation with all the electrons."}, "notes": ["A Bader charge is not an oxidation state: in a salt it's usually smaller, and in an alloy it also counts how the atoms share the space.", "Our own script averages the atoms' charges, and gives any maximum of the density on a bond between two like atoms of a non-metal or metalloid to those atoms.", "The values leave out spin–orbit coupling.", "The remaining notes are on the crystal's structure and ground state.", "r²SCAN+rVV10 puts Cu's and Ag's filled d levels too high, so such a compound's gap is typically 1 to 2 eV too narrow, and can close.", "With spin–orbit coupling a gap in r²SCAN+rVV10 is usually too narrow, so it needn't be nearer the real one than the gap without."], "values": {"mean_charges_e": {"K": 0.82, "Ag": 0.42, "Pb": 1.02, "I": -0.55}, "mean_basin_volumes_Å3": {"K": 21.9, "Ag": 21.4, "Pb": 27.3, "I": 51.0}}, "structure": {"cell": {"a": 8.024, "c": 22.103}, "sites": [["K", "3a", 0, 0, 0], ["Ag", "3a", 0, 0, 0.492], ["Pb", "3a", 0, 0, 0.3054], ["Pb", "3a", 0, 0, 0.8142], ["I", "9b", 0.011, 0.3491, 0.2324], ["I", "9b", 0.0211, 0.6426, 0.0721]], "relaxed_in": "r²SCAN+rVV10", "starting_structure": "a calculated one from the Alexandria database"}, "ground_state": {"method": "r²SCAN+rVV10", "program": "our DFT code", "energy_above_hull_meV_per_atom": 51, "magnetic_order": "none"}, "run_times": {"this_property": ["Our DFT code, r²SCAN+rVV10 single point with Bader charges (10 atoms, 100 k-points): 67 s on 4 vCPUs (Intel Xeon)."]}}